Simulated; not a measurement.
{"material": "A free film of α-PbO₂-type (Pbcn) GeO2 with (110) faces, 8 layers of cations thick, at its crystal's own lattice, bare", "series": ["A free film of α-PbO₂-type (Pbcn) GeO2 with (110) faces, at its crystal's own lattice, bare. What changes is the thickness."], "method": "Plane-wave PAW DFT in VASP 6.6.1, with static nuclei and a 600 eV cutoff, on a neutral periodic film of Ge32O64 with 14 Å of vacuum and a dipole correction. It was cut from the crystal's r²SCAN+rVV10 structure (indexed on a cell of 4.305, 5.324 and 4.773 Å at 90.0°, 90.0° and 90.0°), with a face of 4.773 × 6.847 Å at 90.0°. Energies are on a 3×2 k-mesh that is shifted off Γ. Levels are on a 4×2 one with Γ, which can miss a band's edge, and so are HSE06's energies, as differences from r²SCAN+rVV10's. One-shot HSE06 is HSE06's energy and levels on r²SCAN+rVV10's orbitals, without self-consistency. There is no vibrational energy, substrate or electrode. The learned potential PET-MAD, with an electrostatic term of ours, relaxed 357 arrangements of a face on 2 cuts of the crystal, with the inside held, and then 15 whole films. With its steps, r²SCAN+rVV10 relaxed 1 structure. No larger cell was searched, and no other phase unless the film fell into it. Every atom was free, with no symmetry. The other functionals' values are single points on that structure and on its crystal's. By our own marks, a film keeps its phase if at most a twentieth of its middle layers' bonds break, as few are new, and as vectors they lie within 0.35 Å of the crystal's on average. A bond that moves by over 1.2 Å counts as broken.", "known_errors": ["r²SCAN+rVV10's bare surface energies, as means over Wulff shapes, against 17 measured on oxides, nearly all by calorimetry on powders: 28% off on average (our mark is 25%), and 7 are too large in size; the changes between them are 79% off (mark 50%), and 37 of 49 go the right way. This missed our marks. The measurements disagree too: monoclinic ZrO2 has 3.45 J/m² by its heat of solution (Radha et al., 2009), and 1.93 by that of adsorbing water (Drazin and Castro, 2015).", "r²SCAN+rVV10's shifts of the outer atoms, against 18 from diffraction on TiO2, Al2O3, MgO and ZnO: 64% off on average (our mark is 40%), and 12 are too large in size; 16 of 18 have the right sign. This missed our marks.", "The crystals' ionisation energies in HSE06, one-shot or self-consistent, against 9 from photoemission on oxides and GaN: 7% off on average (our mark is 10%), and 3 are too large in size; the changes between them are 71% off (mark 50%), and 24 of 27 go the right way. This missed our marks.", "A search with twice the effort, from another seed, found a lower form, by over 0.02 J/m², in 0 of 40 bare films that keep their phase. The largest gain was 0.00 J/m², or 0% of their mean surface energy.", "The records give the forms so found, but a film with no such start may have missed as much.", "In PBEsol, Quantum ESPRESSO's energies for each area differ from VASP's by 1.1% on average, in 82 of our bare films.", "On average over the 15 of our bare GeO2 films that had both, one-shot HSE06 differs from self-consistent HSE06 by 0.5% in the energy for each area, +0.01 eV (+0.1%) in the ionisation energy and -0.02 eV (-0.6%) in the gap."], "thickness_at_the_crystal's_density_nm": 2.68, "r²SCAN+rVV10_phase": "Of the 108 bonds that its middle has as cut, it has broken 0, and it has made 0 new. As vectors they lie 0.01 Å from the crystal's. The coordination there is 6.0. So it keeps its phase.", "energies": {"about": "The film's energy over that of its crystal, for the area of its two faces, so it's their mean.", "surface_energy_J_per_m2": {"r²SCAN+rVV10": 1.707, "r²SCAN": 1.442, "PBEsol": 1.297, "LDA": 1.535, "one-shot HSE06": 1.296, "spread_as_percent_of_the_main_value": 24}, "the_compound's_usual_phase": "rutile (P4₂/mnm)", "the_film's_energy_over_that_phase's_crystal_meV_per_cation": {"r²SCAN+rVV10": 317.3, "r²SCAN": 292.6, "PBEsol": 263.4, "LDA": 287.1, "one-shot HSE06": 280.2}, "its_own_crystal's_part_of_that_meV_per_cation": {"r²SCAN+rVV10": 99.7, "r²SCAN": 108.8, "PBEsol": 98.0, "LDA": 91.3, "one-shot HSE06": 115.0}}, "r²SCAN+rVV10_stress": {"about": "The film's stress beyond its crystal's, as the mean of its two faces. It's positive where a face would shrink, and x is along the cell's first axis.", "surface_stress_N_per_m": {"xx": -3.0, "yy": -2.55, "xy": 0.0}}, "levels_eV": {"the_top's_vacuum_over_the_bottom's": {"r²SCAN+rVV10": 0.0, "r²SCAN": 0.0, "PBEsol": 0.0, "LDA": 0.0}, "about_the_edges": "Against the vacuum beside each face. The film's own edges are its last filled and first empty levels, wherever in the film they lie. The crystal's edges are those of the bulk, placed by the mean potential at the middle layers' cations, so they leave out surface states and confinement.", "the_film's_own_edges": {"r²SCAN+rVV10": {"top": {"ionisation_energy": 7.96, "electron_affinity": 5.54}, "bottom": {"ionisation_energy": 7.96, "electron_affinity": 5.54}, "gap": 2.42}, "one-shot HSE06": {"top": {"ionisation_energy": 8.87, "electron_affinity": 5.22}, "bottom": {"ionisation_energy": 8.87, "electron_affinity": 5.22}, "gap": 3.64}}, "the_crystal's_edges": {"r²SCAN+rVV10": {"top": {"ionisation_energy": 8.31, "electron_affinity": 5.53}, "bottom": {"ionisation_energy": 8.31, "electron_affinity": 5.53}, "gap": 2.78}, "one-shot HSE06": {"top": {"ionisation_energy": 9.15, "electron_affinity": 5.21}, "bottom": {"ionisation_energy": 9.15, "electron_affinity": 5.21}, "gap": 3.94}}}, "r²SCAN+rVV10_structure": {"about": "Coordinations are Hoppe's effective ones, with their weighted bond lengths. An anion's charge is Bader's, with its hydrogens'. A face's anions are those down to 1.2 Å under its outer layer of cations.", "space_group_within_0.05_A": "P2_1/c", "its_cut_leaves_two_like_faces": true, "the_crystal": {"coordination": 6.0, "bond_A": 1.89, "bader_charge_e": 2.59, "anions": ["8 O on 3 cations at 1.89 Å, -1.29 e"]}, "layers_of_cations_from_the_top": {"coordination": [5.4, 5.9, 6.0, 6.0, 6.0, 6.0, 5.9, 5.4], "bond_A": [1.869, 1.887, 1.89, 1.89, 1.89, 1.89, 1.887, 1.869], "bader_charge_e": [2.52, 2.59, 2.59, 2.59, 2.59, 2.59, 2.59, 2.52]}, "spacings_between_them_A": [3.324, 3.338, 3.346, 3.347, 3.346, 3.338, 3.324], "their_changes_from_the_crystal's_percent": [-0.7, -0.3, -0.1, 0.0, -0.1, -0.3, -0.7], "each_face's_anions_and_any_foreign_ones_inside": {"top": ["2 O on 2 cations at 1.81 Å, -1.20 e", "4 O on 3 cations at 1.89 Å, -1.27 e"], "bottom": ["2 O on 2 cations at 1.81 Å, -1.20 e", "4 O on 3 cations at 1.89 Å, -1.27 e"]}, "cell_A": [[4.773, 0.0, 0.0], [0.0, 6.847, 0.0], [0.0, 0.0, 39.7]], "fractional_positions": {"O": "0.9421 0.7611 0.8239; 0.5574 0.2611 0.8239; 0.4245 0.8968 0.8073; 0.0749 0.3968 0.8073; 0.5711 0.5800 0.7868; 0.9283 0.0800 0.7868; 0.0739 0.7167 0.7635; 0.4253 0.2167 0.7635; 0.9174 0.3685 0.7410; 0.5815 0.8685 0.7410; 0.4194 0.5090 0.7208; 0.0793 0.0090 0.7208; 0.9205 0.6883 0.7001; 0.5782 0.1883 0.7001; 0.0764 0.3261 0.6816; 0.4220 0.8261 0.6816; 0.9199 0.9776 0.6557; 0.5781 0.4775 0.6557; 0.4187 0.1142 0.6364; 0.0790 0.6142 0.6364; 0.5779 0.7940 0.6164; 0.9198 0.2940 0.6164; 0.0775 0.9302 0.5973; 0.4201 0.4302 0.5973; 0.9193 0.5823 0.5713; 0.5781 0.0823 0.5713; 0.4194 0.7187 0.5523; 0.0780 0.2187 0.5523; 0.5780 0.3985 0.5320; 0.9194 0.8984 0.5320; 0.4195 0.0348 0.5130; 0.0781 0.5348 0.5130; 0.9196 0.1869 0.4870; 0.5782 0.6869 0.4870; 0.4197 0.3232 0.4679; 0.0783 0.8232 0.4679; 0.5783 0.0029 0.4477; 0.9196 0.5030 0.4477; 0.4197 0.6394 0.4287; 0.0784 0.1394 0.4287; 0.9205 0.7915 0.4027; 0.5779 0.2915 0.4027; 0.0783 0.4277 0.3836; 0.4202 0.9277 0.3836; 0.5794 0.6075 0.3635; 0.9192 0.1075 0.3635; 0.0785 0.7442 0.3443; 0.4203 0.2442 0.3443; 0.9224 0.3956 0.3184; 0.5768 0.8956 0.3184; 0.0785 0.0335 0.2999; 0.4208 0.5335 0.2999; 0.5797 0.2127 0.2792; 0.9197 0.7127 0.2792; 0.0818 0.3532 0.2590; 0.4177 0.8532 0.2590; 0.9256 0.0050 0.2365; 0.5741 0.5050 0.2365; 0.0713 0.6416 0.2132; 0.4285 0.1416 0.2132; 0.9247 0.3249 0.1927; 0.5751 0.8249 0.1927; 0.0576 0.9605 0.1761; 0.4423 0.4605 0.1761", "Ge": "0.2278 0.6471 0.8037; 0.2716 0.1471 0.8037; 0.7547 0.8339 0.7848; 0.7447 0.3339 0.7848; 0.2451 0.2546 0.7230; 0.2536 0.7546 0.7230; 0.7502 0.9442 0.6981; 0.7483 0.4442 0.6980; 0.2479 0.8592 0.6396; 0.2498 0.3592 0.6396; 0.7487 0.5496 0.6133; 0.7488 0.0496 0.6133; 0.2487 0.9632 0.5554; 0.2485 0.4632 0.5554; 0.7487 0.6540 0.5289; 0.7486 0.1540 0.5289; 0.2490 0.5677 0.4711; 0.2488 0.0678 0.4711; 0.7491 0.2584 0.4446; 0.7489 0.7585 0.4446; 0.2492 0.1722 0.3867; 0.2492 0.6722 0.3867; 0.7503 0.8626 0.3604; 0.7483 0.3626 0.3604; 0.2486 0.7776 0.3019; 0.2506 0.2776 0.3019; 0.7540 0.4672 0.2770; 0.7454 0.9672 0.2770; 0.2449 0.8877 0.2152; 0.2549 0.3878 0.2152; 0.7719 0.0746 0.1963; 0.7280 0.5746 0.1963"}}, "run_times": ["a crystal's r²SCAN+rVV10 relaxation in VASP, with steps from PET-MAD, 2 runs (6 to 12 atoms): 347 to 884 s each on 16 vCPUs (AMD EPYC).", "a search of the faces with the learned potential PET-MAD, 3 runs (96 atoms): 125 to 328 s each on 16 vCPUs (AMD EPYC, Intel Xeon).", "a film's r²SCAN+rVV10 relaxation in VASP, with steps from PET-MAD (96 atoms): 4,865 s on 32 vCPUs (AMD EPYC).", "relaxations with the learned potential PET-MAD (96 atoms): 26 s on 8 vCPUs (AMD EPYC).", "a film's single points in VASP, in r²SCAN+rVV10, r²SCAN, PBEsol and the LDA, with Bader's charges by critic2 (96 atoms): 4,435 s on 32 vCPUs (AMD EPYC).", "a film's one-shot HSE06 single point in VASP, after one in r²SCAN+rVV10 (96 atoms): 7,077 s on 32 vCPUs (AMD EPYC).", "a crystal's single points in VASP, in r²SCAN+rVV10, r²SCAN, PBEsol and the LDA, with Bader's charges by critic2, 3 runs (6 to 12 atoms): 267 to 441 s each on 16 vCPUs (AMD EPYC).", "a crystal's one-shot HSE06 single point in VASP, after one in r²SCAN+rVV10, 3 runs (6 to 12 atoms): 287 to 1,395 s each on 16 vCPUs (AMD EPYC, Intel Xeon)."]}